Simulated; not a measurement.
{"formula": "BaPt3GeSb", "space_group": "Cmcm", "property": "optical response and colour of a metal", "method": {"name": "r²SCAN", "program": "dft", "known_error": "In our tests on 21 metals, its reflectance near 633 nm missed the measured one by 4 percentage points in the median, but by 19 to 28 in copper, TiN and AuAl₂, and in an earlier test by 38 in VN."}, "notes": ["The spectrum is that of independent particles, without local fields or spin–orbit coupling. The free electrons' damping isn't calculated, but taken as 0.1 eV. The transitions between bands are smeared by 0.1 eV, and their lifetimes, which would smooth peaks and dips, are left out.", "A reflectance is a flat surface's at normal incidence, and the colour is that of its mirror reflection in daylight. They and ε are means over polarisations. The film is free-standing and has that mean ε, and the sunlight is AM1.5G. The sphere is far smaller than the wavelength, and a value for a range is a mean over photon energy.", "The lowest plasmon is taken as the first energy at which ε₁ rises through zero with an ε₂ under 2, or under 5 if that zero is sharp. The strongest peak of energy loss can lie far higher. Over 8 eV ε₁ often grazes zero, so the plasmon can be many eV wide, and another zero could have counted. Its energy hasn't been tested against measurement."], "structure": {"cell": {"a": 6.879, "b": 13.29, "c": 6.575}, "sites": [["Ba", "4c", 0, 0.2307, 0.25], ["Pt", "4c", 0, 0.7362, 0.25], ["Pt", "8e", 0.2056, 0, 0], ["Ge", "4c", 0, 0.9146, 0.25], ["Sb", "4c", 0, 0.544, 0.25]], "relaxed_in": "r²SCAN", "starting_structure": "a calculated one from the Alexandria database"}, "values": {"unscreened_plasma_energy_of_free_electrons_eV": 3.23, "least_unscreened_plasma_energy_over_polarisations_eV": 2.81, "polarisation_of_plasmon_and_onset": "along c", "lowest_plasmon_eV": 9.91, "interband_onset_eV": null, "reflectance_percent": {"450 nm": 48, "550 nm": 46, "633 nm": 50, "650 nm": 50}, "permittivity_at_633_nm": {"ε1": 5.7, "ε2": 20}, "interband_ε2": {"0.5 eV": 19, "0.75 eV": 12, "1 eV": 9.4, "1.25 eV": 15, "1.5 eV": 16, "2 eV": 19, "3 eV": 12, "5 eV": 6.4}, "colour_CIELAB": {"L*": 74, "a*": 4, "b*": 0, "C*": 4}, "sunlight_absorbed_by_an_opaque_piece_percent": 52, "daylight_through_a_10_nm_film_percent": 28, "width_of_hyperbolic_range_eV": 0.0, "absorption_of_a_small_sphere_in_water_um2_per_um3": {"400 to 700 nm": 16, "700 to 1350 nm": 5.5}, "mean_interband_ε2_from_800_to_2500_nm": 13}, "ground_state": {"method": "r²SCAN", "program": "dft", "energy_above_hull_meV_per_atom": 91, "magnetic_order": "none"}, "notes_on_the_results": {"notes": ["The free electrons' plasma energy is 3.23 eV (2.8 along a, 3.2 along b and 3.7 along c). The plasmon is given for light polarised along c, where the crystal conducts best. That polarisation's ε₁ first rises through zero at 1.13 eV, but with an ε₂ of 9.3 that is too damped to count as a plasmon. The lowest zero that is sharp, or has little loss, is the plasmon at 9.91 eV.", "Up to 8 eV, the mean ε₂ of the transitions between bands has a local peak of 19 at 2.0 eV. For light polarised along c, the ε₂ of the transitions between bands is already over 1 at 0.3 eV, the lowest energy that is looked at, so no onset is given. A clear window, in which it stays under 1 just above the plasmon, is looked for only where the plasmon lies under 5 eV.", "At 633 nm, by axis, ε is 10 + 24i along a, −0.60 + 12i along b and 7.7 + 23i along c. Depending on the polarisation, it reflects 52% along a, 47% along b and 52% along c, a contrast of 5 points.", "The absorption of a small sphere of it in water has no strong, clear peak between 0.5 and 5 eV, but rises to 60 μm² per μm³ by 5 eV. The sphere's plasmon needs ε₁ near −3.5 and a small ε₂.", "From 4.92 eV to 7.37 eV, ε₁ is negative for one polarisation and positive for another, and that is the widest of several such stretches. But to count as hyperbolic it has to be larger in size than ε₂ in both, and no such range is 0.05 eV wide. Within that stretch it comes nearest at 6.54 eV, where ε is −0.49 + 4.9i along a, 1.3 + 4.9i along b and −1.4 + 5.2i along c."]}, "run_times": {"this_property": ["r²SCAN single point with independent-particle optics (12 atoms, 200 k-points, 100-point k-mesh for the optics, 218 bands, k·p interpolation between the k-points): 5.0 min on 4 vCPUs (Intel Xeon)."]}}